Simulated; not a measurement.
{"formula": "Y3BS6", "space_group": "Cmc2_1", "property": "orbital make-up of the electronic states", "method": {"name": "r²SCAN, with Löwdin's projections of the states", "program": "our DFT code", "known_error": "In our tests on 61 crystals, our DFT code and VASP agreed within 0.05 eV on a centre and 1 point on a share nine times in ten, but another choice of orbitals often changes a share by 10 to 60% of itself, and typically moves a centre by 0.1 eV, or by 0.3 for an early metal's d and 0.7 for a metal's p."}, "notes": ["Our DFT code projects the states on free atoms' orbitals, made orthogonal by Löwdin's method, and our own script averages over energy, so counts and shares are approximate.", "A shell's centre is the mean energy of the middle 80% of its filled states, over all its element's atoms, and its marks are the means around their 10% and 90% points. Its count includes its share of the bonds, so a formally empty shell has one too.", "Energies are from the valence-band top, and states are counted down to −17 eV. A shell may have gaps between its marks, so its centre is a mean and needn't be a level. Weight in a distant band can pull a mark far out, and the centre too.", "The shares of the highest filled and the lowest empty state are means over any states that are degenerate with them. Those within 0.3 eV can differ, since a flatter band nearby can outweigh that state.", "The rest of the states lies in shells that aren't named, such as most elements' outer s, or in no orbital, as between the atoms. Most metals' empty p shells aren't projected on, so their neighbours' counts and shares take in part of that weight.", "The d shell of Y is wide enough to take in part of the neighbours' states, so its weight in the filled states can be too high.", "The remaining notes are on the crystal's structure and ground state.", "The gap in r²SCAN is typically 20 to 30% too narrow, by our tests."], "values": {"filled_shells": {"Y 4d": {"electrons_per_atom": 1.7, "centre_eV": null, "lower_mark_eV": null, "upper_mark_eV": -0.8}, "B 2p": {"electrons_per_atom": 2.2, "centre_eV": null, "lower_mark_eV": null, "upper_mark_eV": -2.5}, "S 3p": {"electrons_per_atom": 4.7, "centre_eV": -2.18, "lower_mark_eV": -4.6, "upper_mark_eV": -0.6}}, "shares_within_0.3_eV_of_the_valence_band_top_percent": {"S 3p": 87, "Y 4d": 10, "the rest": 2}, "shares_within_0.3_eV_of_the_conduction_band_bottom_percent": {"Y 4d": 75, "S 3p": 9, "B 2p": 2, "the rest": 15}, "shares_of_the_highest_filled_state_percent": {"S 3p": 88, "Y 4d": 10, "the rest": 2}, "shares_of_the_lowest_empty_state_percent": {"Y 4d": 79, "S 3p": 6, "B 2p": 2, "the rest": 14}}, "structure": {"cell": {"a": 10.594, "b": 13.019, "c": 6.249}, "sites": [["Y", "4a", 0, 0.101, 0], ["Y", "8b", 0.1829, 0.3983, 0.0941], ["B", "4a", 0, 0.3039, 0.6433], ["S", "4a", 0, 0.292, 0.3317], ["S", "4a", 0, 0.4454, 0.7577], ["S", "8b", 0.1484, 0.2426, 0.7783], ["S", "8b", 0.1623, 0.0304, 0.2979]], "relaxed_in": "r²SCAN", "starting_structure": "a calculated one from the Alexandria database"}, "ground_state": {"method": "r²SCAN", "program": "our DFT code", "energy_above_hull_meV_per_atom": 49, "magnetic_order": "none"}, "notes_on_the_results": {"notes": ["Part of Y 4d lies far down, among the s bands, which pull its lower mark down to −11.5 eV, and can pull its centre too, which comes out at −3.28 eV, so neither is given as a value.", "Part of B 2p lies far down, among the s bands, which pull its lower mark down to −12.3 eV, and can pull its centre too, which comes out at −6.53 eV, so neither is given as a value."]}, "run_times": {"this_property": ["Our DFT code, r²SCAN single point with density of states (20 atoms, 36 k-points, 441-point k-mesh for the density of states): 86 s on 16 vCPUs (AMD EPYC)."]}}